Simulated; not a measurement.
{"formula": "NbNiIr2", "space_group": "P4/mmm", "property": "plasma frequency and Fermi velocity", "method": {"name": "r²SCAN", "program": "The DFT code and BoltzTraP2 26.3.1", "known_error": "In our tests on 28 metals, its plasma frequencies missed the measured ones by 13% in the median and were mostly too high, most of all in the magnets Fe and FeSn, at 1.7 and 2.6 times the measured."}, "notes": ["BoltzTraP2 interpolated the bands from 810 irreducible k-points. The sums over the Fermi surface are at 300 K, without spin–orbit coupling. The plasma frequency is Drude's, unscreened. All electrons are taken to have one mean free path λ, which isn't calculated. Correlations that make electrons heavier are left out.", "These are the figures of the magnetic order that is given, and can change much with that order.", "The remaining notes are on the crystal's structure and ground state.", "r²SCAN can give a metal moments that are too large, or that the real one lacks, and can choose the wrong order."], "structure": {"cell": {"a": 3.89, "c": 3.719}, "sites": [["Nb", "1a", 0, 0, 0], ["Ni", "1c", 0.5, 0.5, 0], ["Ir", "2e", 0, 0.5, 0.5]], "relaxed_in": "r²SCAN", "starting_structure": "a calculated one from the Alexandria database"}, "values": {"plasma_frequency_eV": 4.27, "rms_fermi_velocity_1e5_m_per_s": 5.21, "resistivity_times_mean_free_path_1e-16_ohm_m2": 15.4, "lowest_plasma_frequency_eV": 3.78, "highest_plasma_frequency_eV": 4.49, "resistivity_times_mean_free_path_along_best_axis_1e-16_ohm_m2": 13.9, "resistivity_times_mean_free_path_along_worst_axis_1e-16_ohm_m2": 19.9, "spin_polarisation_of_current_percent": -33}, "ground_state": {"method": "r²SCAN", "program": "dft", "energy_above_hull_meV_per_atom": 51, "magnetic_order": "ferromagnetic"}, "notes_on_the_results": {"notes": ["The plasma frequency is 4.49 eV in the ab plane and 3.78 along c, with a root mean square of 4.27.", "The resistivity times λ is 13.9 × 10⁻¹⁶ Ω m² in the ab plane and 19.9 along c, with a harmonic mean of 15.4.", "The mean plasma frequency is 2.47 eV for the majority spin and 3.48 eV for the minority spin, which add in squares. In these sums the two spins have 0.13 and 0.23 states per eV and atom, with root-mean-square velocities of 4.96 and 5.35 × 10⁵ m/s. With one relaxation time, the current's spin polarisation is 33%, in favour of the minority spin."]}, "run_times": {"this_property": ["r²SCAN single point with band energies, 5 runs (4 atoms, 3,718 k-points, spin-polarised): from 10 s (bands at 320 k-points) to 19 s (bands at 810 k-points) on 16 vCPUs, summing to 74 s.", "BoltzTraP2, band interpolation and Boltzmann transport, 3 runs (4 atoms, 14 bands): from 18 s (135 irreducible k-points) to 24 s (810 irreducible k-points) on 4 vCPUs (Intel Xeon), summing to 66 s.", "Together these used 24 vCPU-minutes."]}}